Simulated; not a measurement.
{"formula": "In2AsP", "space_group": "I-42d", "property": "Seebeck coefficient against doping and temperature", "of": {"carriers": "holes"}, "method": {"name": "Boltzmann equation at a constant relaxation time, on HSE06's bands with spin–orbit coupling, as our own script fitted them to its levels and r²SCAN's", "program": "The DFT code and BoltzTraP2 26.3.1", "known_error": "In our tests on 16 doped crystals with gaps under 1 eV in r²SCAN, it missed 66 measured coefficients by 20 μV/K in the median, and nine in ten by under 70."}, "notes": ["BoltzTraP2 interpolated the bands from 170 k-points that symmetry leaves distinct, and misses further points near the edges by about 2 meV.", "Each mass is that of one parabolic band with as many holes and the same conductivity or Seebeck coefficient.", "The values without an axis are for grains of all orientations side by side.", "While one sign of carrier conducts, the coefficient depends on how the relaxation time changes with energy, and not on its length. The second set of values has scattering in proportion to the density of states, which in doped crystals missed measurements by more, nearly always falling short, and sometimes had the wrong sign.", "Doping only moves the Fermi level in the static crystal's bands, which is crude at 10²¹ per cm³. Phonon drag and polarons are left out, and whether the crystal can be so doped or so heated isn't calculated."], "caution": "Some of these results are doubtful; see the notes after them.", "values": {"net_doping_per_cm3": [1e+18, 1e+19, 1e+20, 1e+21], "seebeck_coefficient_microvolt_per_K": {"300 K": [458, 266, 113, 44], "600 K": [576, 380, 202, 82], "900 K": [622, 452, 264, 114]}, "seebeck_coefficient_with_scattering_by_density_of_states_microvolt_per_K": {"300 K": [381, 196, 60, 25], "600 K": [490, 296, 126, 47], "900 K": [-81, 351, 182, 67]}, "seebeck_coefficient_by_axis_microvolt_per_K": {"a": {"300 K": [459, 266, 113, 44], "600 K": [576, 380, 202, 82], "900 K": [623, 452, 265, 114]}, "c": {"300 K": [458, 267, 114, 43], "600 K": [576, 380, 201, 81], "900 K": [621, 451, 263, 113]}}, "conductivity_over_relaxation_time_1e18_per_ohm_m_s": {"300 K": [0.058, 0.57, 5.3, 50], "600 K": [0.054, 0.53, 5.2, 50], "900 K": [0.053, 0.52, 5.1, 49]}, "conductivity_over_relaxation_time_by_axis_1e18_per_ohm_m_s": {"a": {"300 K": [0.058, 0.57, 5.3, 50], "600 K": [0.053, 0.53, 5.1, 50], "900 K": [0.053, 0.51, 5.1, 50]}, "c": {"300 K": [0.059, 0.58, 5.4, 50], "600 K": [0.054, 0.54, 5.2, 50], "900 K": [0.053, 0.52, 5.1, 49]}}, "undoped_seebeck_coefficient_microvolt_per_K": {"600 K": -552, "900 K": -350}, "undoped_seebeck_coefficient_with_scattering_by_density_of_states_microvolt_per_K": {"600 K": -717, "900 K": -465}, "undoped_seebeck_coefficient_by_axis_microvolt_per_K": {"a": {"600 K": -553, "900 K": -350}, "c": {"600 K": -551, "900 K": -349}}, "undoped_conductivity_over_relaxation_time_1e18_per_ohm_m_s": {"600 K": 0.00065, "900 K": 0.021}, "undoped_conductivity_over_relaxation_time_by_axis_1e18_per_ohm_m_s": {"a": {"600 K": 0.00065, "900 K": 0.021}, "c": {"600 K": 0.00065, "900 K": 0.021}}, "undoped_carriers_of_each_sign_per_cm3": {"600 K": 1500000000000000.0, "900 K": 5.3e+16}, "fermi_level_below_the_valence_band_top_eV": {"300 K": [-0.06, 0.0, 0.1, 0.34], "600 K": [-0.2, -0.08, 0.07, 0.33], "900 K": [-0.36, -0.18, 0.02, 0.31]}, "conductivity_mass_in_electron_masses": {"300 K": [0.49, 0.49, 0.53, 0.56], "600 K": [0.53, 0.53, 0.54, 0.56], "900 K": [0.55, 0.55, 0.55, 0.57]}, "seebeck_mass_in_electron_masses": {"300 K": [0.76, 0.78, 0.9, 1.5], "600 K": [0.95, 0.96, 1.1, 1.4], "900 K": [1.1, 1.1, 1.2, 1.4]}, "highest_power_factor_over_relaxation_time_1e10_W_per_m_K2_s": {"300 K": 9.7, "600 K": 33, "900 K": 64}, "doping_at_that_power_factor_per_cm3": {"300 K": 9e+20, "600 K": 9e+20, "900 K": 1e+21}, "seebeck_coefficient_at_that_power_factor_microvolt_per_K": {"300 K": 48, "600 K": 87, "900 K": 114}, "with_a_coefficient_of_at_least_100_microvolt_per_K": {"highest_power_factor_over_relaxation_time_1e10_W_per_m_K2_s": {"300 K": 7.0, "600 K": 33}, "doping_at_that_power_factor_per_cm3": {"300 K": 1e+20, "600 K": 7e+20}, "seebeck_coefficient_at_that_power_factor_microvolt_per_K": {"300 K": 101, "600 K": 100}}, "gap_of_these_bands_eV": 0.88}, "structure": {"cell": {"a": 5.984, "c": 11.958}, "sites": [["In", "8d", 0.2606, 0.25, 0.125], ["As", "4a", 0, 0, 0], ["P", "4b", 0, 0, 0.5]], "relaxed_in": "r²SCAN+rVV10", "starting_structure": "a calculated one from the Alexandria database"}, "ground_state": {"method": "r²SCAN+rVV10", "program": "dft", "energy_above_hull_meV_per_atom": 2, "magnetic_order": "none"}, "notes_on_the_results": {"notes": ["The bands are r²SCAN's, corrected by a fit to HSE06's own levels at 52 k-points. Near the edges the fit misses a point that is left out of it by about 1 meV, on average.", "The bands have a gap of 0.88 eV, against a gap of 0.55 eV in r²SCAN with spin–orbit coupling. HSE06 was made self-consistent on a thin k-mesh, which can widen a narrow gap by about 0.05 eV.", "Within 0.3 eV of their top, the valence bands have maxima at Γ (one valley, shared by 2 bands) and at Γ (one valley, 0.26 eV lower).", "The undoped crystal's own electrons and holes change the coefficient by 10 μV/K or more up to 10¹⁸ per cm³ at 900 K, and the second set's often at heavier doping and lower temperature too. Those values hang on the gap, and on giving electrons and holes the same relaxation time.", "The undoped values hang on the gap, and the coefficient above all on the assumption that electrons and holes have the same relaxation time. At 600 and 900 K they hold only for a perfect crystal, since a real one's defects can outnumber so few carriers. At 300 K the gap is too wide for the sums to give them.", "The highest power factor is sought among the dopings of 10¹⁷ to 10²¹ per cm³ that give the coefficient the carriers' own sign, and leave the Fermi level within 0.5 eV of the gap. At 900 K it is still rising at one of those limits. At 300 and 600 K its coefficient is under 100 μV/K in size, so the carriers' own conduction of heat would leave a poor thermoelectric.", "The remaining notes are on the crystal's structure and ground state.", "At its size, the gap in r²SCAN+rVV10 is typically 20 to 40% too narrow, by our tests, and can be under half the real one."]}, "run_times": {"this_property": ["r²SCAN single point, 2 runs (8 atoms): 8 s (75 k-points) and 11 s (200 k-points) on 4 vCPUs (AMD EPYC).", "r²SCAN single point with band energies, 2 runs (8 atoms, 147 k-points): 8 s (bands at 3 k-points) and 22 s (bands at 70 k-points) on 4 vCPUs (AMD EPYC).", "r²SCAN+SOC single point with band energies, 5 runs (8 atoms, 5×5×5 k-mesh): from 8 s (bands at 5 k-points) to 25 s (bands at 86 k-points) on 16 vCPUs (AMD EPYC), summing to 88 s.", "Gaussian-process model of a hybrid's correction to the bands, 3 runs: 1 s each on 4 vCPUs (AMD EPYC), summing to 3 s.", "HSE06+SOC single point with band energies, 2 runs (8 atoms, 16 k-points, light settings): 3.3 min (bands at 20 k-points) and 4.9 min (bands at 27 k-points) on 16 vCPUs (AMD EPYC).", "BoltzTraP2, band interpolation and Boltzmann transport (8 atoms, 10 bands, 170 irreducible k-points): 7 s on 4 vCPUs (AMD EPYC).", "BoltzTraP2, band interpolation and search for valleys (8 atoms, 10 bands, 170 irreducible k-points): 8 s on 4 vCPUs (AMD EPYC).", "Together these used 2.7 vCPU-hours."]}}